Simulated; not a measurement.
{"formula": "YAlO3", "space_group": "Pmc2_1", "property": "spin–orbit splittings at the band edges", "method": {"name": "r²SCAN with spin–orbit coupling", "program": "dft", "known_error": "In our tests on 11 semiconductors with no atom heavier than tellurium, r²SCAN's split-off energies were typically 5% under the measured ones (in Carrier and Wei, arXiv:cond-mat/0403409), while its gaps are usually too narrow, and its spin splittings have had only one test against measurement (Sakano et al., arXiv:1205.3005)."}, "notes": ["The bands, and so the gap, were made self-consistent with spin–orbit coupling, with no atom moved.", "Coordinates of k are in the reciprocal axes of the conventional cell.", "The remaining notes are on the crystal's structure and ground state.", "The gap in r²SCAN is typically 20 to 30% too narrow, by our tests."], "caution": "The crystal's structure or ground state is in some doubt; see the notes after the results.", "values": {"r²SCAN_gap_without_the_coupling_eV": 4.99, "r²SCAN_gap_with_the_coupling_eV": 4.99, "valence_top_at": "zone-boundary point k = (0.5, 0.5, 0.5)", "conduction_bottom_at": "zone-boundary point k = (0, 0.5, 0)", "valence_spin_splitting_meV": 0, "conduction_spin_splitting_meV": 0, "conduction_spin_splitting_coefficient_α_eV_Å": "under 0.05"}, "structure": {"cell": {"a": 3.47, "b": 5.696, "c": 5.535}, "sites": [["Y", "2a", 0, 0.1615, 0], ["Al", "2b", 0.5, 0.3126, 0.4565], ["O", "2a", 0, 0.2378, 0.4056], ["O", "2b", 0.5, 0.0852, 0.7089], ["O", "2b", 0.5, 0.4131, 0.1129]], "relaxed_in": "r²SCAN", "starting_structure": "a calculated one from the Alexandria database"}, "ground_state": {"method": "r²SCAN", "program": "dft", "energy_above_hull_meV_per_atom": 79, "magnetic_order": "none"}, "notes_on_the_results": {"notes": ["Without the coupling, neither edge is a threefold level that lies clear of the other bands, so no split-off energy is given.", "Spins at the valence edge: the band's two branches lie within 1 meV of each other. At the zone-boundary point k = (0.5, 0.5, 0.5) the level is fourfold, or nearly, so no one linear coefficient describes it.", "Spins at the conduction edge: the band's two branches lie within 1 meV of each other. Near the zone-boundary point k = (0, 0.5, 0) they have no splitting that is linear in k, or one with a coefficient under 0.05 eV Å. The fit gives about 0.016, which is too small to be resolved here.", "The remaining notes are on the crystal's structure and ground state.", "The crystal lies 79 meV per atom above another structure of this formula, one from the Materials Project in space group Pnma."]}, "run_times": {"this_property": ["r²SCAN+SOC single point with band energies (10 atoms, 90 k-points, with a search for the band edges over many further k-points): 13 s on 16 vCPUs (AMD EPYC)."]}}